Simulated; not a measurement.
{"formula": "Cu2MoS4", "space_group": "P-42m", "property": "point defect", "of": {"defect": "N on S's site"}, "method": {"name": "HSE06 supercell at one k-point, with the atoms held where r²SCAN+rVV10 left them after a search in PBEsol, and corrected for its size", "program": "VASP 6.6.1, with our DFT code for the band gap and the permittivities, and pydefect 0.10.1 for the correction"}, "notes": ["Charges from +1 to −1 were calculated, in a supercell of 56 atoms whose images lie 10.7 Å apart. There, at one mean-value k-point, away from Γ, VASP relaxed nine defect structures with PBEsol, and then, with r²SCAN+rVV10, the best at each charge that the defect held. A relaxation stops, often at its first step in the second functional, once it is predicted to gain under 4 meV more in the first or 8 meV in the second, and that gain is counted. One that runs out of steps may have up to 50 meV left. The size correction (after Kumagai and Oba) uses a static permittivity of 5.0 to 7.7 by axis.", "Only the nearest neighbours are listed, so longer bonds may be left out.", "The remaining notes are on the crystal's structure and ground state.", "r²SCAN+rVV10 puts Cu's and Ag's filled d levels too high, so such a compound's gap is typically 0.6 to 1.1 eV too narrow, and can close."], "caution": "Some of these results are doubtful; see the notes after them.", "structure": {"cell": {"a": 5.36, "c": 5.166}, "sites": [["Cu", "2e", 0.5, 0, 0], ["Mo", "1a", 0, 0, 0], ["S", "4n", 0.2404, 0.2404, 0.2494]], "relaxed_in": "r²SCAN+rVV10", "starting_structure": "a calculated one from the Alexandria database"}, "values": {"host_band_gap_eV": 1.83, "stable_charges": [0, -1], "transition_levels": [{"charges": "0/-1", "above_valence_band_eV": 0.67, "below_conduction_band_eV": 1.15}]}, "ground_state": {"method": "r²SCAN+rVV10", "program": "our DFT code", "energy_above_hull_meV_per_atom": 75, "magnetic_order": "none"}, "notes_on_the_results": {"notes": ["VASP then ran HSE06 on four of the defect's structures and on the perfect cell, with the atoms held. Those are the states that were stable in r²SCAN or might become so, and the hybrid hasn't tested any other charge. The valence-band top is the perfect cell's highest level, moved by r²SCAN's step from its k-point to the true top, and the gap of 1.8 eV is HSE06's by our DFT code.", "As the Fermi level rises through the gap, the defect's charge goes from 0 to −1. (0/−1) lies 0.67 eV above the valence-band top and 1.15 eV below the conduction-band bottom. No positive state was found to be stable in the gap (though the crossing (+1/0) lies only 0.07 eV inside the valence band).", "Counting from the valence-band top, the study from r²SCAN+rVV10's energies, in the same gap, has (0/−1) at 0.90 eV.", "At a charge of −1, it has 1 Mo at 1.77 Å and 2 Cu at 2.02 Å, where S had 1 Mo at 2.23 Å and 2 Cu at 2.29 Å, and lies 0.6 Å off the site. At a charge of 0, with one unpaired electron and 57% of the atoms' spin on one Cu, one S and one N, it has 1 Mo at 1.78 Å and 2 Cu at 1.97 Å, where S had 1 Mo at 2.23 Å and 2 Cu at 2.29 Å, and lies 0.6 Å off the site.", "At a charge of −1, HSE06 leaves a force of 1.5 eV/Å, net of any in the perfect cell, on an atom, so that state might gain up to some tenths of an eV by relaxing.", "The remaining notes are on the crystal's structure and ground state.", "Another structure of this formula, one built by analogy with a form of Cu₂WS₄, in space group I-42m, lies 7 meV per atom below the crystal."], "on_the_method": {"known_error": "Only two deep acceptors' levels were checked, which were 0.06 and 0.13 eV deeper than measured."}}, "run_times": {"this_property": ["Our DFT code, r²SCAN single point, 2 runs (7 atoms): 6 s (54 k-points) and 12 s (250 k-points) on 4 vCPUs (AMD EPYC).", "Our DFT code, r²SCAN single point with band energies, 2 runs (7 atoms, 54 k-points): 8 s (bands at 62 k-points) and 10 s (bands at 24 k-points) on 4 vCPUs (AMD EPYC).", "Our DFT code, HSE06 single point with band energies (7 atoms, 108 k-points, bands at 7 k-points): 61 s on 16 vCPUs (AMD EPYC).", "Our DFT code, r²SCAN single point with band energies (7 atoms, 128 k-points, bands at 4 k-points): 7 s on 4 vCPUs (Intel Xeon).", "Our DFT code, r²SCAN DFPT Γ-point phonons, permittivity and Born charges with their ground state (7 atoms, 96 k-points, further k-points of its own for the field's response): 15 s on 16 vCPUs (AMD EPYC).", "pydefect, finite-size charge corrections, 16 runs: 2 to 3 s each on 4 vCPUs (AMD EPYC), summing to 36 s.", "Its runs, timed or not, include those on the perfect crystal, and the semilocal search for the defect's structures."]}}